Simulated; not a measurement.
{"series": "Guests put into the same voids of amorphous Ru₃₇Ta₃₇N₂₆, in which only the guest changes", "guest": "Mo", "host": "amorphous Ru₃₇Ta₃₇N₂₆", "what": "One extra Mo atom, put in turn into each cell's roomiest void and the roomiest that lies 4.5 Å or more from that, and the lowest way that was found out of the place in which it comes to rest. That can be the site of a host atom, which it has pushed away. These are single hops, often uphill or with neighbours moving too, and not a path across the film.", "method": "Plane-wave PAW DFT in our DFT code, in neutral cells at the host's own lattice, with a Gaussian smearing of 0.1 eV and no vibrational terms. r²SCAN relaxed the atoms to about 0.025 eV/Å, and ran climbing-image elastic bands to 0.06, at the one k-point (¼, ¼, ¼) and without the program's default test that a top has only one unstable direction. Its energies are single points with a search for lower electronic states, on a shifted 2×2×2 mesh, with a smooth cutoff centred on 510 eV, and are extrapolated to no smearing. PBEsol and RPBE have the same structures, scaled to the host's volume in that functional, with no relaxation or search of their own, so a very low barrier can come out negative. They start from r²SCAN's state, or for a foreign guest from V to Ni afresh, with a moment on it.", "search": "The learned potential PET-MAD-S 1.6 let the guest fall, up to six times, to any lower state that it found within 2 Å or behind a barrier under 0.3 eV. It then pulled it in up to 16 directions until it rested in a well 2 Å or more away, and relaxed up to six of those paths. r²SCAN ran up to four of the lowest. From r²SCAN's start, another learned potential then made bands to up to 32 points around the guest, and r²SCAN ran up to three of the lowest. Where r²SCAN met a lower start, both searches proposed again from there, for up to six rounds in all. r²SCAN's lowest band from the last start that moves the guest 1.8 Å or more is given, with any that ends in a well preferred. In 1 of the voids a like guest's result pointed to a much lower path or site, so its path, or its whole structure with this guest in its place, was tried too, with more rounds from any lower start. ", "definitions": "The solution energy is the cell's with the guest, less the host's and that of an atom of the guest's element. Where the host relaxed to a lower state once the guest was taken out, that state is the reference (host_settled_by_eV). The barrier is the path's top over its start, and the top over the element is the sum of those two. Any settling of the glass along the path counts in its top and end. Where the guest's resting place includes the chief moves of a still lower state, which the same cell reached once a guest was taken out in another run, that one is the reference (host_settled_in_another_run_by_eV). An element's reference is its crystal, relaxed in each functional: body-centred cubic Mo. A rate is (kT/h) exp(−barrier/kT), with that prefactor assumed, for a guest that is already at the start. It ignores the hop back, and so is no rate of diffusion. Neighbours lie within 0.45 Å of the sum of the two covalent radii. Charges and volumes are Bader's, and are null where the program warned of unstable basins at or beside the guest, and for Be, whose charges proved erratic. Moments are Hirshfeld's, and in a host that is otherwise no magnet a small one on the cell alone may be an artefact. atoms_near lists those within 3.6 Å of the guest, by their x, y and z from it in Å. band is at the one k-point, and gives each image's distance of the guest from its start in Å, and its energy in eV. Of the other bands, an unfinished one was usually stopped as too high, so its top is no saddle, and one to no well ends under 0.05 eV below its top. band's_warnings are the program's own codes. estimated_change_at_a_relaxed_volume_eV comes from the pressures and the bulk modulus, and isn't included in any value.", "lab_check": "This missed its check. It rests on three loose measurements of Cu's activation energy, with a mark of 25% on average. The last probably includes the energy of solution, and our mean top over the element is 58% under it. We found no value that we could use for amorphous Ta–N, Ta–Si–N, Ti–Si–N, W–N or a carbide. In 32 scored cases in metallic glasses the same barrier was on average 53% off, and too low in all. So these single hops' barriers and rates shouldn't be taken for those of long-range diffusion. No solution energy was checked.", "known_errors": "Sites differ, so in nitrides and carbides a case's mean solution energy has a standard error of about 0.24 eV (34% of its typical size), and its mean barrier one of 0.23 eV (18%). In other hosts those are 0.16 eV (26%) and 0.18 eV (16%). A missed path leaves a barrier too high, and a missed site leaves a solution energy too high and usually its barrier too low. A settling of the glass that no run exposed counts as binding, and leaves a solution energy too low. The later rounds of the search lowered the first round's top by over 0.1 eV in 161 of 791 voids. In 5% of hops the motion across the top is chiefly the host's, so the barrier of the guest's own step may differ. In 15 cases, a search twice as hard from another seed moved 90 solution energies by a mean of 0.24 eV (31% of their mean size): 22 down and 14 up by over 0.1 eV, and at worst by 2.0. It moved 88 barriers by a mean of 0.29 eV (22% of their mean size): 22 down and 24 up by over 0.1 eV, and at worst by 2.5. It moved those 15 cases' mean barriers by a mean of 0.16 eV (12% of their mean size). Going from the one k-point to the mesh moved 1309 barriers of voids and vacancies by a mean of 0.05 eV (5% of their mean size), and a 3×3×3 mesh then moved 16 voids' barriers by a mean of 0.02 eV (1% of their mean size). VASP's r²SCAN, on the same structures, differed from 23 barriers by a mean of 0.005 eV (0.5% of their mean size). The test of a top's order left 13 voids' barriers unchanged, 12 of them in metallic glasses. Three more, in trial cells of nitrides, gave no comparison, as the repeat found a lower start. No larger cell was tried.", "the_host": {"cells": "3 periodic cells with no surface, chosen from four or five for a low energy and no strong Bragg peak, though so small a cell can be partly ordered or demixed. Learned potentials quenched them from the melt (NEP89, under 1 GPa, at about 40 and 100 K/ps), with springs to keep hot anions from pairing. The learned PET-MAD-S 1.6 annealed each briefly and kept whichever of 540 or more local disturbances, swaps of unlike atoms among them, lowered it, and r²SCAN relaxed it to about zero stress. Such a glass can still settle further, and a deposited film can be more porous, less pure or crystalline.", "atoms_in_a_cell": {"N": 28, "Ru": 40, "Ta": 40}, "in_r²SCAN_without_spin": {"density_g_cm3": 13.24, "one_cell's_rough_bulk_modulus_GPa": 230, "states_at_the_Fermi_level_per_eV_and_atom": 0.48, "mean_Bader_charges_e": {"N": -1.59, "Ru": -0.57, "Ta": 1.68}}}, "over_the_voids": {"solution_energy_eV": {"count": 6, "mean": {"r²SCAN": 1.29, "PBEsol": 0.92, "RPBE": 1.2}, "r²SCAN's_range": [0.18, 2.72], "r²SCAN's_standard_error": 0.34, "methods'_agreement_beyond_0.05_eV": {"on_each_member's_sign": {"agree": 5, "disagree": 1}, "on_each_pair's_order": {"agree": 14, "disagree": 0, "too_close_to_tell": 1}}}, "barrier_eV": {"count": 6, "mean": {"r²SCAN": 1.2, "PBEsol": 1.32, "RPBE": 1.08}, "r²SCAN's_range": [2.46], "r²SCAN's_standard_error": 0.29, "methods'_agreement_beyond_0.05_eV": {"on_each_member's_sign": {"agree": 6, "disagree": 0}, "on_each_pair's_order": {"agree": 12, "disagree": 1, "too_close_to_tell": 2}}}, "top_over_the_element_eV": {"count": 6, "mean": {"r²SCAN": 2.49, "PBEsol": 2.23, "RPBE": 2.28}, "r²SCAN's_range": [3.68], "r²SCAN's_standard_error": 0.3, "methods'_agreement_beyond_0.05_eV": {"on_each_member's_sign": {"agree": 6, "disagree": 0}, "on_each_pair's_order": {"agree": 12, "disagree": 2, "too_close_to_tell": 1}}}}, "voids": [{"cell": 1, "solution_energy_eV": {"r²SCAN": 0.18, "PBEsol": -0.07, "RPBE": -0.03}, "barrier_eV": {"r²SCAN": 2.46, "PBEsol": 2.54, "RPBE": 2.06}, "top_over_the_element_eV": {"r²SCAN": 2.64, "PBEsol": 2.47, "RPBE": 2.03}, "end_over_start_eV": {"r²SCAN": 1.62, "PBEsol": 1.3, "RPBE": 1.47}, "log10_of_the_hop's_rate_per_s": {"100 °C": {"r²SCAN": -20.3, "PBEsol": -21.4, "RPBE": -15.0, "spread": 6.4}, "400 °C": {"r²SCAN": -5.2, "PBEsol": -5.9, "RPBE": -2.3, "spread": 3.6}}, "host_settled_in_another_run_by_eV": {"r²SCAN": 0.14}, "in_r²SCAN": {"start's_distance_from_the_void_Å": 0.8, "at_the_start": {"neighbours": {"N": {"count": 2, "shortest_Å": 2.02, "mean_Å": 2.04}, "Ru": {"count": 5, "shortest_Å": 2.64, "mean_Å": 2.87}, "Ta": {"count": 6, "shortest_Å": 2.56, "mean_Å": 3.11}}, "charge_e": 0.73, "volume_Å³": 14.9, "moment_μB": 0.0, "atoms_near": "N 1.64 -1.16 0.25; N -0.24 1.66 -1.19; Ta -0.47 0.72 2.41; Ru -2.42 -1.03 -0.20; Ru 1.78 1.50 -1.50; Ru -0.41 -2.11 -1.92; N 0.43 -0.45 -2.84; Ru -1.04 -2.22 1.69; Ta -1.48 0.31 -2.61; Ta 2.18 -1.08 -1.82; Ta -0.35 3.02 0.38; Ru 1.48 -1.21 2.40; Ta 1.00 -3.11 0.16; N 1.55 0.80 2.80"}, "host_atoms_displaced_over_1_Å_at_the_start": {"N": 2, "Ru": 1}, "rise_in_the_cell's_pressure_on_insertion_GPa": 3.24, "estimated_change_at_a_relaxed_volume_eV": {"solution_energy": -0.17, "barrier": -0.3}, "at_the_top": {"neighbours": {"N": {"count": 2, "shortest_Å": 1.94, "mean_Å": 1.95}, "Ru": {"count": 5, "shortest_Å": 2.53, "mean_Å": 2.72}, "Ta": {"count": 4, "shortest_Å": 2.66, "mean_Å": 2.86}}, "charge_e": 0.91, "volume_Å³": 13.1, "moment_μB": 0.0, "atoms_near": "N 1.72 -0.89 0.18; N -0.06 1.96 -0.11; Ru -1.07 -1.61 1.63; Ru -2.53 -0.39 -0.28; Ru -1.06 -0.81 -2.28; Ta -0.41 1.52 2.15; Ta -0.98 1.67 -2.06; Ru 1.45 -0.61 2.40; Ta 2.16 -0.54 -1.90; Ru 1.67 2.06 -1.39; N 0.52 0.28 -2.94; Ta 1.10 -2.81 0.00; N 1.56 1.46 2.67; N -0.71 -3.29 -0.97"}, "moving_most_across_the_top": "Ru, 2.6 Å from the guest", "at_the_end": {"neighbours": {"N": {"count": 3, "shortest_Å": 2.01, "mean_Å": 2.14}, "Ru": {"count": 4, "shortest_Å": 2.59, "mean_Å": 2.77}, "Ta": {"count": 7, "shortest_Å": 2.67, "mean_Å": 3.07}}, "charge_e": 0.96, "volume_Å³": 13.4, "moment_μB": 0.0}, "jump_Å": 2.43, "neighbours_left_behind": 6, "other_atoms_that_moved_over_1_Å": ["Ru 1.9", "N 1.5", "N 1.3", "N 1.2", "Ta 1.2", "N 1.0"], "band": [[0.0, 0.0], [0.1, 0.09], [0.3, 0.73], [0.6, 1.05], [0.6, 2.47], [0.8, 2.02], [1.5, 2.24], [2.1, 1.91], [2.1, 1.96], [2.2, 2.17], [2.4, 1.7]], "other_bands'_tops_eV": ["2.65", "4.15 (unfinished)", "6.69 (unfinished)"], "moved_with_spin": false, "rise_in_the_cell's_pressure_from_start_to_top_GPa": 1.95}}, {"cell": 1, "solution_energy_eV": {"r²SCAN": 2.72, "PBEsol": 2.58, "RPBE": 2.41}, "barrier_eV": {"r²SCAN": 0.95, "PBEsol": 1.21, "RPBE": 0.87}, "top_over_the_element_eV": {"r²SCAN": 3.68, "PBEsol": 3.79, "RPBE": 3.29}, "end_over_start_eV": {"r²SCAN": -2.27, "PBEsol": -2.08, "RPBE": -2.28}, "log10_of_the_hop's_rate_per_s": {"100 °C": {"r²SCAN": 0.0, "PBEsol": -3.5, "RPBE": 1.1, "spread": 4.6}, "400 °C": {"r²SCAN": 6.0, "PBEsol": 4.1, "RPBE": 6.6, "spread": 2.5}}, "host_settled_in_another_run_by_eV": {"r²SCAN": 0.14}, "in_r²SCAN": {"start's_distance_from_the_void_Å": 1.1, "at_the_start": {"neighbours": {"N": {"count": 5, "shortest_Å": 2.06, "mean_Å": 2.12}, "Ta": {"count": 8, "shortest_Å": 2.53, "mean_Å": 2.9}}, "charge_e": 0.85, "volume_Å³": 12.6, "moment_μB": 0.0}, "host_atoms_displaced_over_1_Å_at_the_start": {"Ru": 1}, "rise_in_the_cell's_pressure_on_insertion_GPa": 3.93, "estimated_change_at_a_relaxed_volume_eV": {"solution_energy": -0.26, "barrier": -0.16}, "at_the_top": {"neighbours": {"N": {"count": 3, "shortest_Å": 2.11, "mean_Å": 2.29}, "Ru": {"count": 2, "shortest_Å": 2.53, "mean_Å": 2.73}, "Ta": {"count": 7, "shortest_Å": 2.55, "mean_Å": 2.97}}, "charge_e": 0.48, "volume_Å³": 15.0, "moment_μB": 0.0, "cell's_moment_μB": 0.6, "atoms_near": "N 0.64 -0.49 1.95; N -1.75 0.55 -1.24; Ru 2.29 0.59 -0.90; Ta -0.65 2.46 -0.05; N 0.71 -2.45 0.02; Ta 1.09 -1.52 -1.82; Ta -2.67 -0.28 0.49; Ta -0.86 0.70 2.60; Ru 1.93 1.12 1.89; Ta 2.13 -1.64 1.28; N -1.19 -2.20 -1.95; Ta -1.41 -0.44 -3.15; N -2.33 -0.80 2.47"}, "moving_most_across_the_top": "the guest", "at_the_end": {"neighbours": {"N": {"count": 3, "shortest_Å": 2.05, "mean_Å": 2.11}, "Ru": {"count": 6, "shortest_Å": 2.59, "mean_Å": 2.91}, "Ta": {"count": 6, "shortest_Å": 2.94, "mean_Å": 3.11}}, "charge_e": 1.11, "volume_Å³": 13.2, "moment_μB": 0.0}, "jump_Å": 3.71, "neighbours_left_behind": 9, "other_atoms_that_moved_over_1_Å": ["Ta 2.6"], "band": [[0.0, 0.0], [0.1, 0.5], [0.5, 0.26], [1.2, 0.44], [1.8, 0.62], [2.0, 0.7], [2.5, 1.03], [3.1, 0.67], [3.6, -0.6], [3.6, -1.01], [3.7, -2.19]], "other_bands'_tops_eV": ["1.15", "1.59", "1.59", "1.60", "1.81 (unfinished)"], "moved_with_spin": false, "rise_in_the_cell's_pressure_from_start_to_top_GPa": 1.0}}, {"cell": 2, "solution_energy_eV": {"r²SCAN": 0.91, "PBEsol": 0.07, "RPBE": 0.84}, "end_over_start_eV": {"PBEsol": 0.63, "RPBE": 0.37}, "log10_of_the_hop's_rate_per_s": {"100 °C": {"r²SCAN": 4.8, "PBEsol": 0.9, "RPBE": 4.4, "spread": 3.9}, "400 °C": {"r²SCAN": 8.7, "PBEsol": 6.5, "RPBE": 8.4, "spread": 2.2}}, "in_r²SCAN": {"start's_distance_from_the_void_Å": 0.9, "at_the_start": {"neighbours": {"N": {"count": 5, "shortest_Å": 2.1, "mean_Å": 2.17}, "Ta": {"count": 8, "shortest_Å": 2.77, "mean_Å": 3.04}}, "charge_e": 1.12, "volume_Å³": 15.2, "moment_μB": 0.0, "atoms_near": "N 0.77 1.23 -1.52; N 0.55 -0.29 2.05; N -1.50 -0.16 -1.55; N -1.15 -1.66 0.77; N 1.63 -1.56 -0.16; Ta 2.17 -0.29 -1.71; Ta -1.33 -2.26 -1.17; Ta 2.63 -0.36 1.44; Ta -1.32 1.84 -2.06; Ta 0.68 -2.65 1.40; Ta -1.48 -0.79 2.61; Ta 1.08 2.98 -0.33; Ta 0.35 1.65 2.78; N 3.29 0.86 -0.20; N 0.18 -2.36 -2.47; N -1.73 1.25 2.88"}, "host_atoms_displaced_over_1_Å_at_the_start": {}, "rise_in_the_cell's_pressure_on_insertion_GPa": -0.12, "estimated_change_at_a_relaxed_volume_eV": {"solution_energy": 0.0, "barrier": -0.01}, "at_the_top": {"neighbours": {"N": {"count": 4, "shortest_Å": 2.02, "mean_Å": 2.11}, "Ru": {"count": 1, "shortest_Å": 3.4, "mean_Å": 3.4}, "Ta": {"count": 6, "shortest_Å": 2.65, "mean_Å": 2.87}}, "charge_e": 0.9, "volume_Å³": 15.7, "moment_μB": 0.0, "atoms_near": "N -1.65 1.14 -0.27; N 1.34 -1.48 0.48; N 0.69 0.05 -1.96; N -1.02 -1.10 1.75; Ta 0.98 -0.51 2.41; Ta -1.40 -0.15 -2.25; Ta -1.04 1.96 1.62; Ta 1.20 -2.01 -1.48; Ta -0.16 -2.97 0.97; Ta 1.03 2.06 -2.34; N 0.78 1.65 2.81; Ru -1.99 -2.61 -0.91; N -3.06 -0.89 -1.23"}, "moving_most_across_the_top": "the guest", "at_the_end": {"neighbours": {"N": {"count": 4, "shortest_Å": 2.03, "mean_Å": 2.1}, "Ru": {"count": 1, "shortest_Å": 2.97, "mean_Å": 2.97}, "Ta": {"count": 8, "shortest_Å": 2.63, "mean_Å": 3.05}}, "charge_e": 0.9, "volume_Å³": 14.7, "moment_μB": 0.0}, "jump_Å": 2.69, "neighbours_left_behind": 8, "other_atoms_that_moved_over_1_Å": ["N 1.5"], "band": [[0.0, 0.0], [0.0, 0.2], [0.2, 0.17], [1.2, 0.25], [1.8, 0.15], [2.4], [2.7, 0.66]], "other_bands'_tops_eV": ["0.95", "3.29 (unfinished)", "1.68 (unfinished)", "1.70 (unfinished)"], "moved_with_spin": false, "rise_in_the_cell's_pressure_from_start_to_top_GPa": 0.84}}, {"cell": 2, "solution_energy_eV": {"r²SCAN": 1.24, "PBEsol": 0.76, "RPBE": 1.22}, "barrier_eV": {"r²SCAN": 0.9, "PBEsol": 0.85, "RPBE": 0.9}, "top_over_the_element_eV": {"r²SCAN": 2.14, "PBEsol": 1.61, "RPBE": 2.12}, "end_over_start_eV": {"r²SCAN": 0.27, "PBEsol": 0.22, "RPBE": 0.29}, "log10_of_the_hop's_rate_per_s": {"100 °C": {"r²SCAN": 0.7, "PBEsol": 1.4, "RPBE": 0.7, "spread": 0.7}, "400 °C": {"r²SCAN": 6.4, "PBEsol": 6.8, "RPBE": 6.4, "spread": 0.4}}, "in_r²SCAN": {"start's_distance_from_the_void_Å": 0.4, "at_the_start": {"neighbours": {"N": {"count": 4, "shortest_Å": 2.02, "mean_Å": 2.1}, "Ru": {"count": 1, "shortest_Å": 2.9, "mean_Å": 2.9}, "Ta": {"count": 7, "shortest_Å": 2.71, "mean_Å": 2.9}}, "charge_e": 0.95, "volume_Å³": 13.4, "moment_μB": 0.0, "atoms_near": "N 1.63 0.80 -0.88; N 0.50 1.17 1.67; N -0.49 -1.37 -1.55; N -2.13 0.26 -0.08; Ta 0.65 -2.62 -0.17; Ta 0.86 -0.13 -2.58; Ta -1.64 1.64 1.46; Ta 1.06 2.59 0.17; Ta 1.83 -0.44 2.12; Ru 2.69 -0.92 -0.58; N -0.15 -2.52 1.85; N -0.35 1.66 -2.63; N -1.76 -0.22 2.62; N -1.16 2.94 -0.29; Ta -2.48 -1.46 -1.41; Ta -2.21 1.71 -1.70; N 2.54 -2.19 1.12"}, "host_atoms_displaced_over_1_Å_at_the_start": {}, "rise_in_the_cell's_pressure_on_insertion_GPa": 1.46, "estimated_change_at_a_relaxed_volume_eV": {"solution_energy": -0.04, "barrier": 0.02}, "at_the_top": {"neighbours": {"N": {"count": 6, "shortest_Å": 2.1, "mean_Å": 2.22}, "Ru": {"count": 1, "shortest_Å": 3.03, "mean_Å": 3.03}, "Ta": {"count": 9, "shortest_Å": 2.7, "mean_Å": 3.1}}, "charge_e": 1.36, "volume_Å³": 12.0, "moment_μB": 0.0, "atoms_near": "N 0.75 1.50 1.27; N 0.04 -1.82 1.09; N -0.26 -1.06 -1.86; N -2.00 0.62 -0.54; N 1.70 0.99 -1.18; N -1.48 0.13 1.99; Ta 0.91 -2.44 -0.72; Ta -1.45 2.05 0.98; Ta 2.13 -0.16 1.79; Ru 2.83 -0.65 -0.88; Ta 1.03 0.18 -2.93; Ta 1.33 2.83 -0.24; Ta -2.26 -1.16 -1.85; N -0.86 3.19 -0.73; Ta -0.65 -1.45 3.00; Ta -3.20 -0.49 1.01; N 2.88 -1.91 0.78; Ta -1.99 2.01 -2.16"}, "moving_most_across_the_top": "the guest", "at_the_end": {"neighbours": {"N": {"count": 4, "shortest_Å": 2.09, "mean_Å": 2.14}, "Ru": {"count": 2, "shortest_Å": 2.96, "mean_Å": 3.16}, "Ta": {"count": 7, "shortest_Å": 2.59, "mean_Å": 2.88}}, "charge_e": 0.85, "volume_Å³": 13.3, "moment_μB": 0.0}, "jump_Å": 2.06, "neighbours_left_behind": 6, "other_atoms_that_moved_over_1_Å": [], "band": [[0.0, 0.0], [0.1, 0.06], [0.2, 0.2], [0.6, 0.91], [1.0, 0.5], [1.2, 0.28], [1.2, 0.28], [1.2, 0.28], [1.5, 0.27], [1.7, 0.34], [2.1, 0.25]], "other_bands'_tops_eV": ["0.91", "1.59 (unfinished)", "2.87 (unfinished)", "1.80 (unfinished)"], "moved_with_spin": false, "rise_in_the_cell's_pressure_from_start_to_top_GPa": -0.32}}, {"cell": 3, "solution_energy_eV": {"r²SCAN": 1.22, "PBEsol": 0.79, "RPBE": 1.28}, "barrier_eV": {"r²SCAN": 1.59, "PBEsol": 1.97, "RPBE": 1.36}, "top_over_the_element_eV": {"r²SCAN": 2.8, "PBEsol": 2.76, "RPBE": 2.64}, "end_over_start_eV": {"r²SCAN": 0.56, "PBEsol": 1.04, "RPBE": 0.4}, "log10_of_the_hop's_rate_per_s": {"100 °C": {"r²SCAN": -8.6, "PBEsol": -13.7, "RPBE": -5.5, "spread": 8.2}, "400 °C": {"r²SCAN": 1.2, "PBEsol": -1.6, "RPBE": 3.0, "spread": 4.6}}, "in_r²SCAN": {"start's_distance_from_the_void_Å": 0.4, "at_the_start": {"neighbours": {"N": {"count": 5, "shortest_Å": 2.0, "mean_Å": 2.14}, "Ru": {"count": 2, "shortest_Å": 3.17, "mean_Å": 3.28}, "Ta": {"count": 8, "shortest_Å": 2.6, "mean_Å": 2.98}}, "charge_e": 1.17, "volume_Å³": 12.3, "moment_μB": 0.0}, "host_atoms_displaced_over_1_Å_at_the_start": {}, "rise_in_the_cell's_pressure_on_insertion_GPa": 1.63, "estimated_change_at_a_relaxed_volume_eV": {"solution_energy": -0.05, "barrier": -0.16}, "at_the_top": {"neighbours": {"N": {"count": 3, "shortest_Å": 1.97, "mean_Å": 2.15}, "Ru": {"count": 4, "shortest_Å": 2.39, "mean_Å": 3.17}, "Ta": {"count": 7, "shortest_Å": 2.79, "mean_Å": 3.15}}, "charge_e": 0.99, "volume_Å³": 14.9, "moment_μB": 0.0, "atoms_near": "N -1.42 1.21 0.64; N 1.42 -0.56 -1.39; Ru -0.37 -2.25 0.73; N 0.65 0.76 2.22; Ta 0.15 0.14 -2.78; Ta -1.86 -0.15 2.14; Ta 2.89 -1.06 -0.07; Ta -0.41 2.60 1.76; Ta 0.96 -1.23 2.77; N 1.10 3.04 0.41; Ta 1.10 -2.56 -1.93; Ru -1.67 1.89 -2.28; Ru -3.01 -1.64 0.30; Ru -2.76 -0.60 -1.98; Ru -1.44 -2.78 -1.72; N 3.28 0.71 1.28"}, "moving_most_across_the_top": "the guest", "at_the_end": {"neighbours": {"N": {"count": 2, "shortest_Å": 1.91, "mean_Å": 1.99}, "Ru": {"count": 5, "shortest_Å": 2.5, "mean_Å": 2.75}, "Ta": {"count": 4, "shortest_Å": 2.58, "mean_Å": 2.96}}, "charge_e": 1.01, "volume_Å³": 13.2, "moment_μB": 0.0}, "jump_Å": 2.24, "neighbours_left_behind": 10, "other_atoms_that_moved_over_1_Å": ["Ta 2.1", "Ru 1.7", "Ta 1.2"], "band": [[0.0, 0.0], [0.1, 0.38], [0.1, 0.92], [0.1, 0.8], [0.1, 1.28], [0.2, 1.12], [0.8, 1.27], [0.8, 1.57], [1.3, 1.61], [1.8, 0.97], [2.2, 0.56]], "other_bands'_tops_eV": ["1.75", "2.29", "2.46", "2.25 (unfinished)"], "moved_with_spin": false, "rise_in_the_cell's_pressure_from_start_to_top_GPa": 1.68}}, {"cell": 3, "took_the_site_of_a_host_atom": "Ru", "solution_energy_eV": {"r²SCAN": 1.48, "PBEsol": 1.39, "RPBE": 1.46}, "barrier_eV": {"r²SCAN": 0.69, "PBEsol": 0.44, "RPBE": 0.68}, "top_over_the_element_eV": {"r²SCAN": 2.17, "PBEsol": 1.82, "RPBE": 2.14}, "end_over_start_eV": {"r²SCAN": 0.28, "PBEsol": -0.13, "RPBE": 0.24}, "log10_of_the_hop's_rate_per_s": {"100 °C": {"r²SCAN": 3.6, "PBEsol": 7.0, "RPBE": 3.7, "spread": 3.4}, "400 °C": {"r²SCAN": 8.0, "PBEsol": 9.9, "RPBE": 8.0, "spread": 1.9}}, "in_r²SCAN": {"start's_distance_from_the_void_Å": 3.4, "at_the_start": {"neighbours": {"Ru": {"count": 5, "shortest_Å": 2.39, "mean_Å": 2.57}, "Ta": {"count": 6, "shortest_Å": 2.68, "mean_Å": 3.11}}, "charge_e": 0.27, "volume_Å³": 15.8, "moment_μB": 0.0, "cell's_moment_μB": 0.6, "atoms_near": "Ru 1.42 -0.11 1.92; Ru -2.43 -0.07 0.00; Ru 1.11 0.10 -2.23; Ta -0.86 -2.26 -1.14; Ru 2.01 -1.81 -0.33; Ru -1.27 0.47 2.46; Ta -1.41 0.92 -2.33; Ta 2.22 1.88 -0.31; Ta -1.33 2.72 0.83; N 0.77 3.06 0.67; Ta -0.17 -1.90 2.80; N -1.38 2.89 -1.32"}, "host_atoms_displaced_over_1_Å_at_the_start": {"Ru": 1}, "rise_in_the_cell's_pressure_on_insertion_GPa": 2.66, "estimated_change_at_a_relaxed_volume_eV": {"solution_energy": -0.13, "barrier": 0.06}, "at_the_top": {"neighbours": {"N": {"count": 1, "shortest_Å": 2.01, "mean_Å": 2.01}, "Ru": {"count": 3, "shortest_Å": 2.3, "mean_Å": 2.43}, "Ta": {"count": 7, "shortest_Å": 2.91, "mean_Å": 3.21}}, "charge_e": 0.64, "volume_Å³": 15.0, "moment_μB": 0.0, "atoms_near": "N -1.07 1.59 -0.61; Ru 1.74 -1.01 -1.13; Ru -1.79 -1.12 1.28; Ru 0.94 -1.20 1.99; N 1.05 1.80 1.94; Ta -2.08 0.08 -2.04; Ta 2.66 0.94 0.76; Ta 0.58 2.99 0.16; N -3.04 -0.41 -0.20; Ta -1.02 1.67 2.50; N 2.31 2.07 -0.93; Ta -0.50 -3.30 0.47; Ta 0.69 0.54 -3.28"}, "moving_most_across_the_top": "Ta, 3.2 Å from the guest", "at_the_end": {"neighbours": {"N": {"count": 2, "shortest_Å": 2.09, "mean_Å": 2.28}, "Ru": {"count": 3, "shortest_Å": 2.4, "mean_Å": 2.53}, "Ta": {"count": 9, "shortest_Å": 2.69, "mean_Å": 3.18}}, "charge_e": 0.52, "volume_Å³": 15.3, "moment_μB": 0.0}, "jump_Å": 1.97, "neighbours_left_behind": 4, "other_atoms_that_moved_over_1_Å": ["Ru 1.6", "Ta 1.5"], "band": [[0.0, 0.0], [0.4, 0.04], [0.7, 0.51], [0.7, 0.24], [1.0, 0.47], [1.4, 0.31], [1.4, 0.36], [1.5, 0.51], [1.6, 0.7], [1.7, 0.39], [2.0, 0.24]], "band's_warnings": ["neb_end_point"], "other_bands'_tops_eV": ["1.34 (unfinished)", "1.34 (unfinished)", "1.41 (unfinished)", "1.47 (unfinished)", "2.24 (unfinished)"], "moved_with_spin": false, "rise_in_the_cell's_pressure_from_start_to_top_GPa": -0.62}}], "run_times": ["a search for paths on the learned potential PET-MAD-S 1.6 (109 atoms): 3,642 s on 16 vCPUs (AMD EPYC).", "r²SCAN relaxations and elastic bands in our DFT code, for a guest in a void, 16 runs (109 atoms): 56 to 175 s each on one H200.", "searches for saddles and their ends with a learned potential, and not DFT, 10 runs (109 atoms): 72 to 186 s each on one shared H100.", "searches for lower electronic states, and single points in r²SCAN, PBEsol and RPBE, in our DFT code, 7 runs (108 to 109 atoms): 45 to 162 s each on one H200.", "a search for paths on the learned potential PET-MAD-S 1.6, 2 runs (109 atoms): 1,493 to 2,589 s each on 4 vCPUs (AMD EPYC).", "r²SCAN relaxations and elastic bands in our DFT code, for a guest in a void, 3 runs (109 atoms): 57 to 91 s each on one H100.", "searches for lower electronic states, and single points in r²SCAN, PBEsol and RPBE, in our DFT code, 2 runs (108 to 109 atoms): 48 to 140 s each on one H100.", "r²SCAN relaxation of an element's crystal in our DFT code (1 atoms): 9 s on 8 vCPUs (AMD EPYC).", "PBEsol relaxation of an element's crystal in our DFT code (1 atoms): 7 s on 8 vCPUs (AMD EPYC).", "RPBE relaxation of an element's crystal in our DFT code (1 atoms): 6 s on 8 vCPUs (AMD EPYC)."]}